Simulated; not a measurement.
{"series": "Loss of H from MHMe2 as a radical, in the gas", "what_changes": "the central atom, M", "about": "These values are gathered from the members' own records, and the series may have further members that aren't given here. A pair of members is compared in the methods that have both. The methods disagree on it if two put it in opposite orders, each by more than any stated margin, and it's otherwise too close to tell if one is within that margin. Signs are counted likewise. A percentage is null where the mean size is within the margin. Agreement between methods doesn't show that they're right.", "quantities": [{"quantity": "the reaction's enthalpy at 298 K, in kJ/mol", "methods_and_checks": ["Single points, in Gaussian bases, on PBE0-D3(BJ) structures, with shared vibrational and spin–orbit terms. CCSD(T) is in a triple-zeta basis, with MP2's correction to quadruple zeta. A member may never have been made. The check that follows covers only the members that are marked as within it. On 36 measured main-group bond enthalpies (nearly all to H, halogens or alkyls, and none of them to Ga or In), ωB97M-V is off by a mean of 10 kJ/mol (3.1%), and passes the marks that were set beforehand."], "members": [{"member": "BHMe2", "ωB97M-V": 437.7, "PBE0-D3(BJ)": 414.7, "r²SCAN-D4": 411.5, "ωB97M(2)": 435.3, "CCSD(T)": 433.7}, {"member": "AlHMe2", "ωB97M-V": 362.8, "PBE0-D3(BJ)": 335.1, "r²SCAN-D4": 339.4, "ωB97M(2)": 358.3, "CCSD(T)": 357.2}, {"member": "GaHMe2", "ωB97M-V": 337.3, "PBE0-D3(BJ)": 323.8, "r²SCAN-D4": 327.2, "ωB97M(2)": 339.1, "CCSD(T)": 341.4}, {"member": "InHMe2", "ωB97M-V": 301.2, "PBE0-D3(BJ)": 285.1, "r²SCAN-D4": 285.5, "ωB97M(2)": 298.6, "CCSD(T)": 298.4}, {"member": "PHMe2", "note": "It's within the check.", "ωB97M-V": 336.0, "PBE0-D3(BJ)": 320.0, "r²SCAN-D4": 319.2, "ωB97M(2)": 336.5, "CCSD(T)": 333.8}, {"member": "AsHMe2", "note": "It's within the check.", "ωB97M-V": 299.7, "PBE0-D3(BJ)": 292.4, "r²SCAN-D4": 294.1, "ωB97M(2)": 305.2, "CCSD(T)": 303.7}, {"member": "SbHMe2", "note": "It's within the check.", "ωB97M-V": 276.2, "PBE0-D3(BJ)": 269.0, "r²SCAN-D4": 270.6, "ωB97M(2)": 279.9, "CCSD(T)": 278.8}, {"member": "BiHMe2", "ωB97M-V": 245.5, "PBE0-D3(BJ)": 240.3, "r²SCAN-D4": 241.9, "ωB97M(2)": 247.6, "CCSD(T)": 248.7}], "agreement": {"margin": 4.0, "all methods": {"on_each_member's_sign": {"agree": 8, "disagree": 0}, "on_each_pair's_order": {"agree": 26, "disagree": 0, "too_close_to_tell": 2}}, "PBE0-D3(BJ) against ωB97M-V": {"on_each_member's_sign": {"agree": 8, "disagree": 0}, "on_each_pair's_order": {"agree": 26, "disagree": 0, "too_close_to_tell": 2}, "mean_difference": -14.5, "mean_absolute_difference_as_percent_of_the_mean_size": 4.5, "mean_absolute_difference_in_changes_between_members_as_percent_of_their_mean_size": 13.8}, "r²SCAN-D4 against ωB97M-V": {"on_each_member's_sign": {"agree": 8, "disagree": 0}, "on_each_pair's_order": {"agree": 26, "disagree": 0, "too_close_to_tell": 2}, "mean_difference": -13.4, "mean_absolute_difference_as_percent_of_the_mean_size": 4.1, "mean_absolute_difference_in_changes_between_members_as_percent_of_their_mean_size": 14.9}, "ωB97M(2) against ωB97M-V": {"on_each_member's_sign": {"agree": 8, "disagree": 0}, "on_each_pair's_order": {"agree": 26, "disagree": 0, "too_close_to_tell": 2}, "mean_difference": 0.513, "mean_absolute_difference_as_percent_of_the_mean_size": 0.9, "mean_absolute_difference_in_changes_between_members_as_percent_of_their_mean_size": 6.0}, "CCSD(T) against ωB97M-V": {"on_each_member's_sign": {"agree": 8, "disagree": 0}, "on_each_pair's_order": {"agree": 26, "disagree": 0, "too_close_to_tell": 2}, "mean_difference": -0.0875, "mean_absolute_difference_as_percent_of_the_mean_size": 1.1, "mean_absolute_difference_in_changes_between_members_as_percent_of_their_mean_size": 6.8}}}, {"quantity": "the length of the bond that breaks, in Å", "methods_and_checks": ["Relaxed in PBE0-D3(BJ), in the DFT code. On 33 measured gas-phase bond lengths, PBE0-D3(BJ) is off by a mean of 0.009 Å (0.5%), and passes the marks that were set beforehand."], "members": [{"member": "BHMe2", "PBE0-D3(BJ)": 1.204}, {"member": "AlHMe2", "PBE0-D3(BJ)": 1.593}, {"member": "GaHMe2", "PBE0-D3(BJ)": 1.565}, {"member": "InHMe2", "PBE0-D3(BJ)": 1.738}, {"member": "PHMe2", "PBE0-D3(BJ)": 1.421}, {"member": "AsHMe2", "PBE0-D3(BJ)": 1.523}, {"member": "SbHMe2", "PBE0-D3(BJ)": 1.716}, {"member": "BiHMe2", "PBE0-D3(BJ)": 1.794}]}]}